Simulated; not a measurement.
{"formula": "Sc2Ga3", "space_group": "Cmcm", "property": "a calculation that gave no result", "of": {"calculation": "magnetocrystalline anisotropy", "settings": {"functional": "r2SCAN", "self-consistent": false}}, "method": {"name": "magnetocrystalline anisotropy, for the crystal as relaxed in r²SCAN", "program": "dft"}, "notes": ["The remaining notes are on the crystal's structure and ground state.", "r²SCAN can give a metal moments that are too large, or that the real one lacks, and can choose the wrong order."], "caution": "The crystal's structure or ground state is in some doubt; see the notes after the results.", "structure": {"cell": {"a": 3.424, "b": 25.554, "c": 4.181}, "sites": [["Sc", "4c", 0, 0.0731, 0.25], ["Sc", "4c", 0, 0.7888, 0.25], ["Ga", "4c", 0, 0.3797, 0.25], ["Ga", "4c", 0, 0.4756, 0.25], ["Ga", "4c", 0, 0.6758, 0.25]], "relaxed_in": "r²SCAN", "starting_structure": "a calculated one from the Alexandria database"}, "ground_state": {"method": "r²SCAN", "program": "dft", "energy_above_hull_meV_per_atom": 29, "magnetic_order": "ferromagnetic"}, "notes_on_the_results": {"notes": ["The anisotropy is not settled, since the spins' response to spin–orbit coupling could not be solved.", "The remaining notes are on the crystal's structure and ground state.", "Another structure of this formula, one from OQMD in space group Fdd2, lies 11 meV per atom below the crystal."]}, "run_times": {"this_calculation": ["r²SCAN single point with force-theorem magnetic anisotropy, stopped by an error (10 atoms, 405 k-points, spin-polarised): 75 s on 16 vCPUs (Intel Xeon)."]}}